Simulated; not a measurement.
{"formula": "LaMg6Zn6", "space_group": "Immm", "property": "plasma frequency and Fermi velocity", "method": {"name": "r²SCAN", "program": "The DFT code and BoltzTraP2 26.3.1", "known_error": "In our tests on 28 metals, its plasma frequencies missed the measured ones by 13% in the median and were mostly too high, most of all in the magnets Fe and FeSn, at 1.7 and 2.6 times the measured."}, "notes": ["BoltzTraP2 interpolated the bands from 991 irreducible k-points. The sums over the Fermi surface are at 300 K, without spin–orbit coupling. The plasma frequency is Drude's, unscreened. All electrons are taken to have one mean free path λ, which isn't calculated. Correlations that make electrons heavier are left out."], "values": {"plasma_frequency_eV": 4.76, "rms_fermi_velocity_1e5_m_per_s": 7.97, "resistivity_times_mean_free_path_1e-16_ohm_m2": 18.7, "lowest_plasma_frequency_eV": 3.74, "highest_plasma_frequency_eV": 5.95, "resistivity_times_mean_free_path_along_best_axis_1e-16_ohm_m2": 12.7, "resistivity_times_mean_free_path_along_worst_axis_1e-16_ohm_m2": 27.8}, "structure": {"cell": {"a": 5.383, "b": 9.468, "c": 9.595}, "sites": [["La", "2a", 0, 0, 0], ["Mg", "4g", 0, 0.3498, 0], ["Mg", "4h", 0, 0.2982, 0.5], ["Mg", "4i", 0, 0, 0.3469], ["Zn", "4j", 0.5, 0, 0.2223], ["Zn", "8k", 0.25, 0.25, 0.25]], "relaxed_in": "r²SCAN", "starting_structure": "a calculated one from the Alexandria database"}, "ground_state": {"method": "r²SCAN", "program": "dft", "energy_above_hull_meV_per_atom": 0, "magnetic_order": "none"}, "notes_on_the_results": {"notes": ["The plasma frequency is 5.95 eV along a, 4.30 along b and 3.74 along c, with a root mean square of 4.76. On their own k-mesh, these sums have 0.26 states per eV and atom at the Fermi level.", "The resistivity times λ is 12.7 × 10⁻¹⁶ Ω m² along a, 21.7 along b and 27.8 along c, with a harmonic mean of 18.7."]}, "run_times": {"this_property": ["r²SCAN single point with band energies, 7 runs (13 atoms, 180 k-points): from 10 s (bands at 59 k-points) to 33 s (bands at 991 k-points) on 16 vCPUs (AMD EPYC), summing to 2.4 min.", "BoltzTraP2, band interpolation and Boltzmann transport, 4 runs (13 atoms): from 5 s (5 bands, 59 irreducible k-points) to 12 s (6 bands, 991 irreducible k-points) on 4 vCPUs, summing to 32 s.", "Together these used 40 vCPU-minutes."]}}